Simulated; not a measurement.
{"formula": "CsKSiTe2S", "space_group": "P-1", "property": "orbital make-up of the electronic states", "method": {"name": "r²SCAN+rVV10, with Löwdin's projections of the states", "program": "our DFT code", "known_error": "In our tests on 61 crystals, our DFT code and VASP agreed within 0.05 eV on a centre and 1 point on a share nine times in ten, but another choice of orbitals often changes a share by 10 to 60% of itself, and typically moves a centre by 0.1 eV, or by 0.3 for an early metal's d and 0.7 for a metal's p."}, "notes": ["Our DFT code projects the states on free atoms' orbitals, made orthogonal by Löwdin's method, and our own script averages over energy, so counts and shares are approximate.", "A shell's centre is the mean energy of the middle 80% of its filled states, over all its element's atoms, and its marks are the means around their 10% and 90% points. Its count includes its share of the bonds, so a formally empty shell has one too.", "Energies are from the valence-band top, and states are counted down to −17 eV. A shell may have gaps between its marks, so its centre is a mean and needn't be a level. Weight in a distant band can pull a mark far out, and the centre too.", "The shares of the highest filled and the lowest empty state are means over any states that are degenerate with them. Those within 0.3 eV can differ, since a flatter band nearby can outweigh that state.", "The empty d shell of Cs isn't projected on, so the other atoms' shares take in part of that weight.", "These states are calculated without spin–orbit coupling, which would split Cs 5p and Te 5p.", "The remaining notes are on the crystal's structure and ground state.", "The gap in r²SCAN+rVV10 is typically 20 to 30% too narrow, by our tests.", "With spin–orbit coupling a gap in r²SCAN+rVV10 is usually too narrow, so it needn't be nearer the real one than the gap without."], "caution": "Some of these results are doubtful; see the notes after them.", "values": {"filled_shells": {"Cs 5p": {"electrons_per_atom": 6.0, "centre_eV": -8.15, "lower_mark_eV": -8.2, "upper_mark_eV": -8.0}, "K 3p": {"electrons_per_atom": 6.0, "centre_eV": -13.64, "lower_mark_eV": -13.7, "upper_mark_eV": -13.6}, "Si 3p": {"electrons_per_atom": 2.3, "centre_eV": null, "lower_mark_eV": null, "upper_mark_eV": -2.2}, "Te 5s": {"electrons_per_atom": 1.8, "centre_eV": -9.85, "lower_mark_eV": -11.0, "upper_mark_eV": -5.8}, "Te 5p": {"electrons_per_atom": 4.8, "centre_eV": -1.06, "lower_mark_eV": -3.6, "upper_mark_eV": -0.2}, "S 3p": {"electrons_per_atom": 4.7, "centre_eV": -3.3, "lower_mark_eV": -6.6, "upper_mark_eV": -1.0}}, "shares_within_0.3_eV_of_the_valence_band_top_percent": {"Te 5p": 90, "S 3p": 6, "Si 3p": 1, "the rest": 4}, "shares_within_0.3_eV_of_the_conduction_band_bottom_percent": {"Te 5p": 21, "S 3p": 18, "Si 3p": 8, "Te 5s": 1, "the rest": 52}, "shares_of_the_highest_filled_state_percent": {"Te 5p": 95, "S 3p": 1, "the rest": 3}, "shares_of_the_lowest_empty_state_percent": {"Te 5p": 26, "Si 3p": 13, "S 3p": 8, "Te 5s": 2, "the rest": 51}}, "structure": {"cell": {"a": 7.402, "b": 8.108, "c": 8.88, "alpha": 80.76, "beta": 75.54, "gamma": 62.22}, "sites": [["Cs", "2i", 0.2521, 0.3603, 0.1642], ["K", "2i", 0.3485, 0.8048, 0.3868], ["Si", "2i", 0.1175, 0.9488, 0.8377], ["Te", "2i", 0.1535, 0.1797, 0.6322], ["Te", "2i", 0.2753, 0.6243, 0.761], ["S", "2i", 0.2113, 0.9666, 0.0488]], "relaxed_in": "r²SCAN+rVV10", "starting_structure": "a calculated one from the Open Quantum Materials Database"}, "ground_state": {"method": "r²SCAN+rVV10", "program": "our DFT code", "energy_above_hull_meV_per_atom": 18, "magnetic_order": "none"}, "notes_on_the_results": {"notes": ["Part of Si 3p lies far down, among the s bands, which pull its lower mark down to −12.5 eV, and can pull its centre too, which comes out at −5.51 eV, so neither is given as a value.", "The highest energy at which Cs 5p holds most of the states is −7.98 eV, and the next band begins 0.80 eV above that. The highest energy at which K 3p holds most of the states is −13.58 eV, and the next band begins 0.45 eV above that.", "The rest of the states lies in shells that aren't named, such as most elements' outer s, or in no orbital, as between the atoms. At the conduction-band bottom it is so large that the named shells are a poor description. Most metals' empty p shells aren't projected on, so their neighbours' counts and shares take in part of that weight.", "The remaining notes are on the crystal's structure and ground state.", "Started from a learned potential's guess instead, DFT relaxes the crystal into another form, with space group P-1 and 38.72 Å³ per atom, which is 4 meV per atom lower."]}, "run_times": {"this_property": ["Our DFT code, r²SCAN+rVV10 single point with density of states (12 atoms, 48 k-points, 504-point k-mesh for the density of states): 2.5 min on 16 vCPUs (Intel Xeon)."]}}